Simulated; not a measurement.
{"material": "amorphous In₅₅Sn₄₅ oxide", "family": "amorphous oxide semiconductors", "design": {"base": "Sn", "second": "In", "second_percent": 55, "third": null, "third_percent": 0, "fourth": null, "fourth_percent": 0}, "nominal_atomic_percent": {"In": 20.18, "O": 63.3, "Sn": 16.51}, "method": "The learned potential PET-MAD-S 1.6 cooled 6 melts of about 99 atoms (starting temperature 3400 to 3900 K) at 74 to 260 K/ps, with its pressure corrected to DFT's, to 45% of their starting temperature, and then to 300 K in a few ps. r²SCAN+rVV10 then relaxed each glass's atoms and volume at 0 K. Springs kept the hot anions from pairing. So fast a quench leaves more disorder than a real glass has, and the composition may really crystallise or unmix. VASP then calculated the cells in r²SCAN+rVV10 at one k-point, without spin. A cell counts as relaxed if no force is over 0.15 eV/Å. A learned potential proposes how the ions follow a strain or a field, and directions in which it slides are pinned. That can leave one cell's modulus a fifth too high. The moduli are Voigt's averages, an upper bound. Neighbours are counted within 1.32 times the cation's usual distance to its three nearest anions, and their means are over the cations. The mean bond length averages each kind of bond's median. The formation energy is from the elements' crystals and molecules, whose runs had their own cutoff and k-meshes, with no correction. The electrons' responses are plain r²SCAN's. The spectrum is of independent electrons on a finer mesh, with the empty bands raised by HSE06's shift. Tauc's line is fitted where α is 30,000 to 200,000 per cm, and no gap is given where it ends well below the cells' lowest transitions. The index is at 633 nm, from ε∞ in a finite field, with that spectrum's dispersion.", "check_against_measurements": {"summary": "Against measurements on dense films and bulk glasses of oxides and oxynitrides, this method's mean error, and its root-mean-square error in a change, were: density 1% low and 5% (45 cases); Young's modulus 18% low and 21% (29 cases); index 1% high and 3% (34 cases); dielectric constant κ 3% low and 37% (76 cases); Tauc gap 13% low and 23% (31 cases, and 1 with no value). Over amorphous materials of all sorts, they were 1% high and 2% for 50 bond lengths, and 1% high and 13% for 53 coordination numbers. No formation energy or thermal conductivity was compared.", "properties": {"density": {"bar": "met", "least_change_taken_as_resolved": "12%"}, "Young's modulus": {"bar": "missed, with an error in a change of 21% (23% among films), against a bar of 11% and 64% for predicting no change", "least_change_taken_as_resolved": "26%"}, "refractive index": {"bar": "missed, with an error in a change of 4.1% among films, against a bar of 3.5% and 19% for predicting no change", "least_change_taken_as_resolved": "7%"}, "dielectric constant κ": {"bar": "missed, with an error in a change of 37% (45% among films), against a bar of 15% and 90% for predicting no change", "least_change_taken_as_resolved": "57%"}, "mean bond length": {"bar": "missed, with an error in a change of 2.7% among films, against a bar of 2% and 22% for predicting no change", "least_change_taken_as_resolved": "4%"}, "mean coordination number": {"bar": "missed, with an error in a change of 13% (15% among films), against a bar of 10% and 69% for predicting no change", "least_change_taken_as_resolved": "17%"}}}, "density_g_per_cm3": {"mean": 6.709, "standard_error": 0.071, "cells": 6}, "youngs_modulus_gpa": {"mean": 116.64, "standard_error": 6.861, "cells": 6}, "static_dielectric_constant": {"mean": 15.134, "standard_error": 0.366, "cells": 4}, "mean_coordination": {"mean": 5.789, "standard_error": 0.046, "cells": 6}, "mean_bond_length_angstrom": {"mean": 2.12, "standard_error": 0.003, "cells": 6}, "formation_energy_ev_per_atom": {"mean": -1.782, "standard_error": 0.009, "cells": 6}, "reuss_lower_bound_on_youngs_modulus_gpa": 104.069, "neighbours": {"In": {"O": {"number": 5.758, "median_distance_angstrom": 2.166}}, "O": {"In": {"number": 1.838, "median_distance_angstrom": 2.166}, "Sn": {"number": 1.519, "median_distance_angstrom": 2.065}}, "Sn": {"O": {"number": 5.827, "median_distance_angstrom": 2.065}}}, "run_times": ["melt and quench on the learned potential PET-MAD-S 1.6, 6 runs (98 to 101 atoms): 7,139 to 14,833 s each on 4 vCPUs (Intel Xeon).", "r²SCAN+rVV10 relaxation in VASP, 6 runs (98 to 101 atoms): 444 to 2,503 s each on 16 vCPUs (AMD EPYC, Intel Xeon).", "r²SCAN response to a field in VASP, 4 runs (98 to 101 atoms): 1,513 to 1,940 s each on 16 vCPUs (AMD EPYC, Intel Xeon).", "r²SCAN+rVV10 force constants in VASP, 4 runs (98 to 101 atoms): 874 to 1,874 s each on 16 vCPUs (AMD EPYC, Intel Xeon).", "r²SCAN+rVV10 elastic constants in VASP, 6 runs (98 to 101 atoms): 1,418 to 2,085 s each on 16 vCPUs (AMD EPYC, Intel Xeon).", "HSE06 levels in VASP, 4 runs (98 to 101 atoms): 258 to 324 s each on 16 vCPUs (AMD EPYC, Intel Xeon).", "r²SCAN optical spectrum in VASP, 4 runs (98 to 101 atoms): 1,224 to 2,205 s each on 16 vCPUs (AMD EPYC, Intel Xeon)."]}